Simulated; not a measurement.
{"formula": "SrMg2O3", "space_group": "Immm", "property": "Seebeck coefficient against doping and temperature", "of": {"carriers": "holes"}, "method": {"name": "Boltzmann equation at a constant relaxation time, on r²SCAN's bands with spin–orbit coupling", "program": "The DFT code and BoltzTraP2 26.3.1", "known_error": "In our only tests with gaps over 1 eV in r²SCAN, on three oxides and TiCoSb, whose gaps reach 2.2 eV, it fell short of all 14 measured coefficients, typically by a third."}, "notes": ["BoltzTraP2 interpolated the bands from 197 k-points that symmetry leaves distinct, and misses further points near the edges by about 1 meV.", "Each mass is that of one parabolic band with as many holes and the same conductivity or Seebeck coefficient.", "The values without an axis are for grains of all orientations side by side.", "While one sign of carrier conducts, the coefficient depends on how the relaxation time changes with energy, and not on its length. The second set of values has scattering in proportion to the density of states, which in doped crystals missed measurements by more, nearly always falling short, and sometimes had the wrong sign.", "Doping only moves the Fermi level in the static crystal's bands, which is crude at 10²¹ per cm³. Phonon drag and polarons are left out, and whether the crystal can be so doped or so heated isn't calculated.", "The remaining notes are on the crystal's structure and ground state.", "The gap in r²SCAN is typically 20 to 30% too narrow, by our tests."], "values": {"net_doping_per_cm3": [1e+18, 1e+19, 1e+20, 1e+21], "seebeck_coefficient_microvolt_per_K": {"300 K": [519, 323, 145, 59], "600 K": [638, 441, 254, 136], "900 K": [748, 551, 358, 205]}, "seebeck_coefficient_with_scattering_by_density_of_states_microvolt_per_K": {"300 K": [459, 264, 94, -10], "600 K": [556, 359, 169, 19], "900 K": [632, 434, 240, 69]}, "seebeck_coefficient_by_axis_microvolt_per_K": {"a": {"300 K": [527, 332, 156, 83], "600 K": [671, 474, 290, 179], "900 K": [796, 598, 406, 245]}, "b": {"300 K": [514, 318, 140, 46], "600 K": [624, 427, 239, 118], "900 K": [730, 532, 340, 190]}, "c": {"300 K": [528, 332, 155, 63], "600 K": [648, 450, 262, 128], "900 K": [743, 545, 351, 188]}}, "conductivity_over_relaxation_time_1e18_per_ohm_m_s": {"300 K": [0.025, 0.25, 2.3, 15], "600 K": [0.02, 0.19, 1.8, 13], "900 K": [0.013, 0.13, 1.3, 10]}, "conductivity_over_relaxation_time_by_axis_1e18_per_ohm_m_s": {"a": {"300 K": [0.013, 0.13, 1.2, 11], "600 K": [0.011, 0.11, 1.1, 9.7], "900 K": [0.0095, 0.094, 0.93, 8.5]}, "b": {"300 K": [0.049, 0.48, 4.4, 24], "600 K": [0.035, 0.35, 3.2, 20], "900 K": [0.022, 0.22, 2.1, 16]}, "c": {"300 K": [0.014, 0.14, 1.4, 11], "600 K": [0.012, 0.12, 1.2, 8.7], "900 K": [0.0083, 0.083, 0.81, 6.5]}}, "fermi_level_below_the_valence_band_top_eV": {"300 K": [-0.09, -0.03, 0.05, 0.21], "600 K": [-0.25, -0.13, 0.0, 0.17], "900 K": [-0.46, -0.28, -0.1, 0.1]}, "conductivity_mass_in_electron_masses": {"300 K": [1.1, 1.1, 1.2, 1.8], "600 K": [1.4, 1.5, 1.5, 2.2], "900 K": [2.1, 2.1, 2.2, 2.7]}, "seebeck_mass_in_electron_masses": {"300 K": [1.2, 1.2, 1.3, 2.0], "600 K": [1.5, 1.5, 1.6, 2.7], "900 K": [2.4, 2.4, 2.5, 3.3]}, "highest_power_factor_over_relaxation_time_1e10_W_per_m_K2_s": {"300 K": 5.3, "600 K": 24, "900 K": 43}, "doping_at_that_power_factor_per_cm3": {"300 K": 1e+21, "600 K": 1e+21, "900 K": 1e+21}, "seebeck_coefficient_at_that_power_factor_microvolt_per_K": {"300 K": 59, "600 K": 136, "900 K": 205}, "with_a_coefficient_of_at_least_100_microvolt_per_K": {"highest_power_factor_over_relaxation_time_1e10_W_per_m_K2_s": {"300 K": 4.9}, "doping_at_that_power_factor_per_cm3": {"300 K": 1e+20}, "seebeck_coefficient_at_that_power_factor_microvolt_per_K": {"300 K": 138}}, "gap_of_these_bands_eV": 4.09}, "structure": {"cell": {"a": 3.354, "b": 4.139, "c": 10.55}, "sites": [["Sr", "2a", 0, 0, 0], ["Mg", "4i", 0, 0, 0.3104], ["O", "2c", 0.5, 0.5, 0], ["O", "4j", 0.5, 0, 0.2014]], "relaxed_in": "r²SCAN", "starting_structure": "a calculated one from the Open Quantum Materials Database"}, "ground_state": {"method": "r²SCAN", "program": "dft", "energy_above_hull_meV_per_atom": 70, "magnetic_order": "none"}, "notes_on_the_results": {"notes": ["The bands have a gap of 4.09 eV, against a gap of 4.09 eV without spin–orbit coupling.", "Within 0.3 eV of their top, the valence bands have maxima at Γ (one valley), at the zone-boundary point k = (0.5, 0.5, 0) (2 valleys, 0.28 eV lower) and at Γ (one valley, 0.29 eV lower). Here k is in the reciprocal axes of the conventional cell. Valleys with a barrier of under 15 meV between them count as one.", "The highest power factor is sought among the dopings of 10¹⁷ to 10²¹ per cm³ that give the coefficient the carriers' own sign, and leave the Fermi level within 0.5 eV of the gap. At 300, 600 and 900 K it is still rising at one of those limits. At 300 K its coefficient is under 100 μV/K in size, so the carriers' own conduction of heat would leave a poor thermoelectric.", "The remaining notes are on the crystal's structure and ground state.", "The crystal's relaxation began in space group Pmmn with 12 atoms in the primitive cell, and ended within 0.03 Å of the higher symmetry of space group Immm."]}, "run_times": {"this_property": ["r²SCAN+SOC single point with band energies, 2 runs (6 atoms, 144 k-points): 7 s (bands at 96 k-points) and 8 s (bands at 98 k-points) on 16 vCPUs (AMD EPYC).", "r²SCAN+SOC single point with band energies (6 atoms, 144 k-points, bands at 31 k-points): 10 s on 4 vCPUs (AMD EPYC).", "BoltzTraP2, band interpolation and Boltzmann transport (6 atoms, 6 bands, 197 irreducible k-points): 6 s on 4 vCPUs (AMD EPYC).", "BoltzTraP2, band interpolation and search for valleys (6 atoms, 6 bands, 197 irreducible k-points): 4 s on 4 vCPUs (AMD EPYC).", "Together these used 5.3 vCPU-minutes."]}}